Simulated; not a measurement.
{"material": "Pnma GeSe(001) on P2₁/c LaTaO₄(001)", "family": "junctions of semiconductors and insulators", "design": {"substrate": "LaTaO4", "film": "GeSe", "fit": 1}, "method": "One abrupt interface between two stoichiometric slabs in vacuum, at 0 K, with the film strained to the substrate. Indices are on the axes of each space group's standard setting. Each crystal was relaxed beforehand in r²SCAN+rVV10 in VASP. The learned potential PET-MAD ranked its faces and endings, and with D3 chose the arrangement, and but for magnetic metals and some other magnets set the film's thinning and inner displacements and each slab's far face, which DFT holds as they are. r²SCAN+rVV10 in our DFT code (PAW, 480 eV, dipole correction) relaxed up to 6 Å on each side of the interface, and the same atoms of each slab alone, for up to three pairs of endings. The values are those of the pair with the highest work of separation less the cost of its two cuts, which is the potential's less what the bare slabs gain in DFT. Band edges are those of the unstrained bulk crystals in HSE06, plus any spin–orbit shift from r²SCAN in VASP, lined up by the atoms' potentials in each slab's middle, and followed to the interface along any field there.", "check_against_measurements": {"summary": "The valence offsets were compared with published measurements on 103 pairs, whatever face was measured, and the conduction offsets on 40, many of them derived from measured gaps. They were 0.91 and 0.93 eV off (root mean square). Half of the valence offsets were within 0.38 eV, but 19 missed by over 1 eV, and the worst by 3.9 eV. Sorted afterwards, those with a face that is said to be made neutral by a partly filled plane, or with a warning of a field, did no better than predicting no change, and those with a gap of over 6 eV were about 1.2 eV off. The work and the dipole are unchecked. About a fifth of the library was added after this comparison: most of its magnets, ordered alloys and semimetals, every crystal of over 24 atoms, and those with Pr, Nd or a noble gas.", "properties": {"valence offset": {"bar": "missed, with a mean error in a change of 0.92 eV, against a bar of 0.35 and 1.76 for predicting no change", "least_change_taken_as_resolved": "0.95 eV"}, "conduction offset": {"bar": "missed, with a mean error in a change of 0.70 eV, against a bar of 0.35 and 1.42 for predicting no change", "least_change_taken_as_resolved": "0.95 eV"}}}, "warnings": ["Nothing tests how far the two crystals would react in time, or whether this interface could be grown. Other faces, endings or oxygen contents can give very different values."], "caution": "Some of these results are doubtful; see the notes after them.", "substrate": {"formula": "LaTaO4", "space_group": "P2_1/c", "lattice_lengths_A": [7.617, 5.561, 7.799], "face": "(001)", "cells_in_the_ending": 1, "outer_planes_before_relaxing": "O, La at 0.3 Å, O₂ at 0.8 Å, TaO at 1.2 Å", "on_the_relaxed_bare_face": "each element's outermost atom lies at a depth of 0.0 Å for O, 0.4 Å for La and 1.3 Å for Ta", "hse06_gap_eV": 5.0, "r2scan_rvv10_gap_without_spin_orbit_coupling_eV": 3.98, "spin_orbit_coupling_included": true, "bare_ionisation_energy_eV": 6.78, "bare_electron_affinity_eV": 1.78}, "film": {"formula": "GeSe", "space_group": "Pnma", "lattice_lengths_A": [10.904, 3.785, 4.571], "face": "(001)", "cells_in_the_ending": 1, "outer_planes_before_relaxing": "Ge, Se₂ at 1.8 Å, Ge at 2.3 Å", "on_the_relaxed_bare_face": "each element's outermost atom lies at a depth of 0.0 Å for Ge and 1.2 Å for Se", "note": "The lattice lengths are the unstrained crystal's, and the bare levels the strained film's.", "hse06_gap_eV": 1.33, "r2scan_rvv10_gap_without_spin_orbit_coupling_eV": 1.04, "spin_orbit_coupling_included": true, "bare_ionisation_energy_eV": 4.85, "bare_electron_affinity_eV": 3.52}, "fit": "2 cells of GeSe(001) on 2 of LaTaO₄(001), with [010] along [100], in 84.7 Å² and 200 atoms; the film is strained by +2.0% and +0.6% in the plane and −1.2% along its normal", "values": {"valence_offset_eV": 3.13, "conduction_offset_eV": -0.54, "work_of_separation_J_per_m2": 0.47, "shortest_distance_across_A": 1.79, "interface_dipole_eV": 1.2, "alignment": "straddling (type I), with the lower conduction edge in GeSe and the higher valence edge in GeSe"}, "standard_errors": {}, "definitions": {"valence_offset_eV": "The film's valence edge less the substrate's.", "conduction_offset_eV": "The film's conduction edge less the substrate's.", "work_of_separation_J_per_m2": "The energy to part the interface into two relaxed slabs, with the film still strained.", "shortest_distance_across_A": "The shortest distance between an atom of the substrate and one of the film.", "interface_dipole_eV": "How far joining raises the film's levels against the substrate's, from where a common vacuum level puts them."}, "search": ["the learned potential PET-MAD, with D3's dispersion, relaxed 32 placings, and has a work of separation of 0.42 J/m² for this one", "LaTaO₄ ends, before relaxing and in one cell of its face, in O, La at 0.3 Å, O₂ at 0.8 Å, TaO at 1.2 Å", "GeSe ends, before relaxing and in one cell of its face, in Ge, Se₂ at 1.8 Å, Ge at 2.3 Å"], "other_endings": [], "bonding": "shortest distance across 1.79 Å (Ge–O, the film's atom first); contacts within 1.17 times their covalent radii and 0.7 Å of both atoms' shortest: Ge–O 1.2 per nm² at 1.79 Å, Ge–Ta 1.2 per nm² at 2.97 Å, Se–La 2.4 per nm² at 3.21–3.79 Å", "structure": {"cell_A": [[0.0, 7.617, 0.0], [-11.122, 0.0, 0.0], [0.0, 0.0, 56.0]], "symbols": "O La O O Ta O O Ta O O La O O La O O Ta O O Ta O O La O O La O O Ta O O Ta O O La O O La O O Ta O O Ta O O La O O La O O Ta O O Ta O O La O O La O O Ta O O Ta O O La O O La O O Ta O O Ta O O La O O La O O Ta O O Ta O O La O O La O O Ta O O Ta O O La O O La O O Ta O O Ta O O La O Ge Se Se Ge Ge Se Se Ge Ge Se Se Ge Ge Se Se Ge Ge Se Se Ge Ge Se Se Ge Ge Se Se Ge Ge Se Se Ge Ge Se Se Ge Ge Se Se Ge Ge Se Se Ge Ge Se Se Ge Ge Se Se Ge Ge Se Se Ge Ge Se Se Ge Ge Se Se Ge Ge Se Se Ge Ge Se Se Ge Ge Se Se Ge Ge Se Se Ge", "substrate_atoms": 120, "positions_from_the_learned_potential_A": [[-0.89, 6.21, 6.71], [-4.34, 5.05, 7.09], [-2.9, 2.76, 7.27], [-5.4, 3.07, 7.57], [-4.17, 1.6, 8.01], [-3.31, 7.52, 7.65], [-0.43, 0.77, 8.51], [-1.44, 6.75, 8.39], [-2.75, 5.23, 8.78], [-0.05, 5.52, 9.03], [-1.47, 3.27, 9.26], [-3.57, 1.87, 9.74], [-1.82, 7.11, 10.53], [-4.02, 5.93, 10.83], [-5.51, 3.44, 11.12], [-2.88, 3.9, 11.38], [-4.08, 2.32, 11.7], [-5.05, 0.64, 11.71], [-2.31, 1.58, 12.32], [-1.3, 7.52, 12.39], [-0.09, 5.93, 12.63], [-2.73, 6.33, 12.87], [-1.27, 3.96, 13.18], [-4.64, 2.68, 13.52], [-0.92, 0.3, 14.32], [-4.29, 6.64, 14.65], [-2.84, 4.27, 14.97], [-5.47, 4.67, 15.2], [-4.26, 3.08, 15.45], [-3.25, 1.4, 15.52], [-0.47, 2.35, 16.14], [-1.48, 0.68, 16.21], [-2.69, 6.71, 16.46], [-0.06, 7.1, 16.7], [-1.51, 4.73, 17.01], [-3.7, 3.46, 17.34], [-1.86, 1.07, 18.14], [-4.05, 7.41, 18.48], [-5.51, 5.04, 18.79], [-2.87, 5.44, 19.03], [-4.08, 3.85, 19.27], [-5.09, 2.18, 19.34], [-2.27, 3.12, 19.95], [-1.3, 1.44, 19.97], [-0.11, 7.47, 20.28], [-2.72, 0.31, 20.54], [-1.32, 5.49, 20.85], [-4.59, 4.27, 21.12], [-0.78, 1.87, 21.92], [-4.25, 0.54, 22.39], [-2.86, 5.94, 22.6], [-5.51, 6.19, 22.86], [-4.22, 4.64, 23.26], [-3.11, 3.08, 23.1], [-0.43, 3.84, 24.07], [-1.35, 2.18, 23.67], [-2.65, 0.79, 24.13], [-0.11, 0.97, 24.39], [-1.64, 6.42, 24.62], [-3.67, 5.19, 24.92], [-6.45, 6.21, 6.71], [-9.9, 5.05, 7.09], [-8.47, 2.76, 7.27], [-10.96, 3.07, 7.57], [-9.73, 1.6, 8.01], [-8.87, 7.52, 7.65], [-5.99, 0.77, 8.51], [-7.0, 6.75, 8.39], [-8.31, 5.23, 8.78], [-5.61, 5.52, 9.03], [-7.03, 3.27, 9.26], [-9.13, 1.87, 9.74], [-7.38, 7.11, 10.53], [-9.58, 5.93, 10.83], [-11.07, 3.44, 11.12], [-8.45, 3.9, 11.38], [-9.64, 2.32, 11.7], [-10.61, 0.64, 11.71], [-7.87, 1.58, 12.32], [-6.86, 7.52, 12.39], [-5.65, 5.93, 12.63], [-8.29, 6.33, 12.87], [-6.83, 3.96, 13.18], [-10.2, 2.68, 13.52], [-6.48, 0.3, 14.32], [-9.85, 6.64, 14.65], [-8.4, 4.27, 14.97], [-11.03, 4.67, 15.2], [-9.82, 3.08, 15.45], [-8.81, 1.4, 15.52], [-6.03, 2.35, 16.14], [-7.04, 0.68, 16.21], [-8.25, 6.71, 16.46], [-5.62, 7.1, 16.7], [-7.07, 4.73, 17.01], [-9.26, 3.46, 17.34], [-7.42, 1.07, 18.14], [-9.61, 7.41, 18.48], [-11.07, 5.04, 18.79], [-8.43, 5.44, 19.03], [-9.64, 3.85, 19.27], [-10.65, 2.18, 19.34], [-7.88, 3.12, 19.98], [-6.87, 1.43, 19.99], [-5.66, 7.49, 20.28], [-8.28, 0.29, 20.54], [-6.76, 5.46, 20.85], [-10.23, 4.23, 21.18], [-6.4, 1.89, 21.93], [-9.81, 0.45, 22.4], [-8.4, 5.76, 22.59], [-11.1, 6.12, 22.92], [-9.8, 4.57, 23.09], [-8.81, 2.93, 23.16], [-6.03, 3.86, 23.91], [-6.97, 2.13, 23.72], [-8.12, 0.55, 23.96], [-5.65, 1.0, 24.39], [-6.92, 6.36, 24.69], [-9.1, 5.18, 24.95], [-2.54, 5.78, 49.29], [-3.54, 0.06, 47.91], [-0.32, 5.78, 48.05], [-6.09, 0.07, 47.49], [-0.62, 0.07, 46.35], [-5.85, 5.79, 45.82], [-9.24, 0.07, 45.8], [-3.32, 5.79, 45.19], [-8.98, 5.79, 44.11], [-3.63, 0.07, 43.52], [-0.34, 5.79, 43.44], [-6.13, 0.06, 42.96], [-0.58, 0.07, 41.73], [-5.9, 5.78, 41.25], [-9.2, 0.08, 41.18], [-3.39, 5.79, 40.7], [-8.96, 5.81, 39.48], [-3.63, 0.07, 39.0], [-0.34, 5.79, 38.92], [-6.13, 0.06, 38.44], [-0.58, 0.07, 37.22], [-5.9, 5.78, 36.74], [-9.2, 0.08, 36.66], [-3.39, 5.79, 36.19], [-8.96, 5.81, 34.96], [-3.63, 0.07, 34.48], [-0.34, 5.79, 34.41], [-6.13, 0.06, 33.93], [-0.58, 0.07, 32.7], [-5.9, 5.78, 32.22], [-9.18, 0.07, 32.19], [-3.41, 5.81, 31.56], [-8.82, 5.8, 30.47], [-3.68, 0.11, 29.88], [-0.28, 5.84, 29.8], [-6.19, 0.0, 29.28], [-0.48, 0.14, 28.14], [-5.72, 5.82, 27.62], [-9.07, 0.07, 27.51], [-10.15, 5.54, 26.36], [-2.54, 1.97, 49.29], [-3.54, 3.87, 47.91], [-0.32, 1.97, 48.05], [-6.09, 3.88, 47.49], [-0.62, 3.88, 46.35], [-5.85, 1.98, 45.82], [-9.24, 3.88, 45.8], [-3.32, 1.98, 45.19], [-8.98, 1.98, 44.11], [-3.63, 3.88, 43.52], [-0.34, 1.98, 43.44], [-6.13, 3.87, 42.96], [-0.58, 3.88, 41.73], [-5.9, 1.97, 41.25], [-9.2, 3.89, 41.18], [-3.39, 1.98, 40.7], [-8.96, 2.0, 39.48], [-3.63, 3.88, 39.0], [-0.34, 1.98, 38.92], [-6.13, 3.87, 38.44], [-0.58, 3.88, 37.22], [-5.9, 1.97, 36.74], [-9.2, 3.89, 36.66], [-3.39, 1.98, 36.19], [-8.96, 2.0, 34.96], [-3.63, 3.88, 34.48], [-0.34, 1.98, 34.41], [-6.13, 3.87, 33.93], [-0.58, 3.88, 32.7], [-5.9, 1.97, 32.22], [-9.19, 3.88, 32.13], [-3.42, 1.97, 31.6], [-8.91, 1.95, 30.49], [-3.62, 3.87, 29.89], [-0.34, 1.9, 29.96], [-6.12, 4.0, 29.28], [-0.74, 3.79, 28.36], [-5.9, 2.01, 27.67], [-9.2, 3.87, 27.9], [-8.08, 2.18, 26.47]], "relaxed_positions_A": [[-0.89, 6.21, 6.71], [-4.34, 5.05, 7.09], [-2.9, 2.76, 7.27], [-5.4, 3.07, 7.57], [-4.17, 1.6, 8.01], [-3.31, 7.52, 7.65], [-0.43, 0.77, 8.51], [-1.44, 6.75, 8.39], [-2.75, 5.23, 8.78], [-0.05, 5.52, 9.03], [-1.47, 3.27, 9.26], [-3.57, 1.87, 9.74], [-1.82, 7.11, 10.53], [-4.02, 5.93, 10.83], [-5.51, 3.44, 11.12], [-2.88, 3.9, 11.38], [-4.08, 2.32, 11.7], [-5.05, 0.64, 11.71], [-2.31, 1.58, 12.32], [-1.3, 7.52, 12.39], [-0.09, 5.93, 12.63], [-2.73, 6.33, 12.87], [-1.27, 3.96, 13.18], [-4.64, 2.68, 13.52], [-0.92, 0.3, 14.32], [-4.29, 6.64, 14.65], [-2.84, 4.27, 14.97], [-5.47, 4.67, 15.2], [-4.26, 3.08, 15.45], [-3.25, 1.4, 15.52], [-0.47, 2.35, 16.14], [-1.48, 0.68, 16.21], [-2.69, 6.71, 16.46], [-0.06, 7.1, 16.7], [-1.51, 4.73, 17.01], [-3.7, 3.46, 17.34], [-1.86, 1.07, 18.14], [-4.05, 7.41, 18.48], [-5.51, 5.04, 18.79], [-2.87, 5.44, 19.03], [-4.08, 3.85, 19.27], [-5.09, 2.18, 19.34], [-2.26, 3.12, 19.95], [-1.3, 1.44, 19.98], [-0.11, 7.47, 20.28], [-2.73, 0.31, 20.54], [-1.32, 5.5, 20.84], [-4.6, 4.25, 21.13], [-0.79, 1.87, 21.94], [-4.26, 0.53, 22.4], [-2.87, 5.91, 22.6], [-5.51, 6.18, 22.86], [-4.22, 4.61, 23.24], [-3.14, 3.02, 23.09], [-0.44, 3.83, 24.06], [-1.36, 2.16, 23.69], [-2.65, 0.75, 24.14], [-0.12, 0.96, 24.39], [-1.67, 6.37, 24.64], [-3.67, 5.14, 24.92], [-6.45, 6.21, 6.71], [-9.9, 5.05, 7.09], [-8.47, 2.76, 7.27], [-10.96, 3.07, 7.57], [-9.73, 1.6, 8.01], [-8.87, 7.52, 7.65], [-5.99, 0.77, 8.51], [-7.0, 6.75, 8.39], [-8.31, 5.23, 8.78], [-5.61, 5.52, 9.03], [-7.03, 3.27, 9.26], [-9.13, 1.87, 9.74], [-7.38, 7.11, 10.53], [-9.58, 5.93, 10.83], [-11.07, 3.44, 11.12], [-8.45, 3.9, 11.38], [-9.64, 2.32, 11.7], [-10.61, 0.64, 11.71], [-7.87, 1.58, 12.32], [-6.86, 7.52, 12.39], [-5.65, 5.93, 12.63], [-8.29, 6.33, 12.87], [-6.83, 3.96, 13.18], [-10.2, 2.68, 13.52], [-6.48, 0.3, 14.32], [-9.85, 6.64, 14.65], [-8.4, 4.27, 14.97], [-11.03, 4.67, 15.2], [-9.82, 3.08, 15.45], [-8.81, 1.4, 15.52], [-6.03, 2.35, 16.14], [-7.04, 0.68, 16.21], [-8.25, 6.71, 16.46], [-5.62, 7.1, 16.7], [-7.07, 4.73, 17.01], [-9.26, 3.46, 17.34], [-7.42, 1.07, 18.14], [-9.61, 7.41, 18.48], [-11.07, 5.04, 18.79], [-8.43, 5.44, 19.03], [-9.64, 3.85, 19.27], [-10.65, 2.18, 19.34], [-7.87, 3.12, 19.97], [-6.86, 1.43, 20.0], [-5.66, 7.48, 20.28], [-8.29, 0.29, 20.55], [-6.78, 5.46, 20.85], [-10.24, 4.22, 21.18], [-6.39, 1.89, 21.93], [-9.83, 0.44, 22.42], [-8.42, 5.76, 22.6], [-11.12, 6.11, 22.92], [-9.82, 4.57, 23.08], [-8.82, 2.92, 23.15], [-6.06, 3.86, 23.91], [-6.98, 2.13, 23.72], [-8.13, 0.55, 23.98], [-5.67, 0.99, 24.39], [-6.93, 6.33, 24.68], [-9.13, 5.17, 24.95], [-2.53, 5.8, 49.31], [-3.53, 0.08, 47.94], [-0.31, 5.8, 48.07], [-6.08, 0.09, 47.52], [-0.62, 0.09, 46.38], [-5.85, 5.81, 45.85], [-9.24, 0.09, 45.83], [-3.31, 5.81, 45.22], [-8.98, 5.81, 44.13], [-3.62, 0.09, 43.54], [-0.33, 5.81, 43.46], [-6.13, 0.09, 42.98], [-0.57, 0.09, 41.76], [-5.89, 5.8, 41.28], [-9.19, 0.11, 41.21], [-3.39, 5.81, 40.73], [-8.95, 5.83, 39.5], [-3.62, 0.09, 39.02], [-0.33, 5.81, 38.95], [-6.13, 0.09, 38.47], [-0.57, 0.09, 37.24], [-5.89, 5.8, 36.76], [-9.19, 0.11, 36.69], [-3.39, 5.81, 36.21], [-8.95, 5.83, 34.99], [-3.62, 0.09, 34.51], [-0.33, 5.81, 34.43], [-6.13, 0.09, 33.95], [-0.57, 0.09, 32.73], [-5.89, 5.8, 32.25], [-9.18, 0.08, 32.21], [-3.41, 5.83, 31.56], [-8.82, 5.82, 30.5], [-3.69, 0.13, 29.88], [-0.29, 5.85, 29.8], [-6.19, 0.01, 29.27], [-0.46, 0.15, 28.13], [-5.66, 5.85, 27.59], [-9.03, 0.07, 27.53], [-10.11, 5.57, 26.39], [-2.53, 1.99, 49.31], [-3.53, 3.89, 47.94], [-0.31, 1.99, 48.07], [-6.08, 3.9, 47.52], [-0.62, 3.9, 46.38], [-5.85, 2.0, 45.85], [-9.24, 3.9, 45.83], [-3.31, 2.0, 45.22], [-8.98, 2.0, 44.13], [-3.62, 3.9, 43.54], [-0.33, 2.0, 43.46], [-6.13, 3.89, 42.98], [-0.57, 3.9, 41.76], [-5.89, 1.99, 41.28], [-9.19, 3.91, 41.21], [-3.39, 2.0, 40.73], [-8.95, 2.02, 39.5], [-3.62, 3.9, 39.02], [-0.33, 2.0, 38.95], [-6.13, 3.89, 38.47], [-0.57, 3.9, 37.24], [-5.89, 1.99, 36.76], [-9.19, 3.91, 36.69], [-3.39, 2.0, 36.21], [-8.95, 2.02, 34.99], [-3.62, 3.9, 34.51], [-0.33, 2.0, 34.43], [-6.13, 3.89, 33.95], [-0.57, 3.9, 32.73], [-5.89, 1.99, 32.25], [-9.18, 3.9, 32.15], [-3.41, 1.99, 31.62], [-8.91, 1.96, 30.5], [-3.63, 3.88, 29.89], [-0.33, 1.91, 29.96], [-6.12, 4.03, 29.26], [-0.66, 3.8, 28.31], [-5.87, 2.03, 27.66], [-9.14, 3.9, 27.95], [-8.06, 2.2, 26.48]], "largest_force_eV_per_A": 0.043}, "notes_on_the_results": {"warnings": ["The joined cell has rearranged, moving an atom of Ge in GeSe by 1.3 Å, and another search could end elsewhere.", "The calculated cell of GeSe differs in shape from its measured one by over 5%, so the fit and the strains may not be the real crystal's."]}, "run_times": ["structure search with the learned potential PET-MAD and D3 (200 atoms): 511 s on 16 vCPUs (AMD EPYC).", "r²SCAN+rVV10 potentials and edges of a bulk crystal in our DFT code, 2 runs (8 to 24 atoms): 7 to 8 s each on 16 vCPUs (AMD EPYC).", "HSE06 band edges of a bulk crystal in our DFT code (24 atoms): 14 s on 60 vCPUs (AMD EPYC).", "HSE06 band edges of a bulk crystal in our DFT code (8 atoms): 10 s on 16 vCPUs (AMD EPYC).", "r²SCAN+rVV10 relaxation of a slab in our DFT code, 3 runs (80 to 200 atoms): 126 to 842 s each on 16 vCPUs (AMD EPYC, Intel Xeon).", "r²SCAN+rVV10 single point of a slab in our DFT code, 3 runs (80 to 200 atoms): 55 to 499 s each on 16 vCPUs (AMD EPYC, Intel Xeon)."]}